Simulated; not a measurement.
{"material": "amorphous SiO₂/largely crystalline HfO₂ with an oxide layer of 50% Ce and 50% In", "family": "dipole layers between amorphous silica and largely crystalline hafnia", "design": {"dopant": "Ce", "codopant": "In", "share": 50}, "added_cations_1e14_per_cm2": {"Ce": 3.63, "In": 3.63}, "method": "Learned potentials made this structure. NEP89 quenched the two films, and PET-MAD relaxed them, and then, with every mass set to 25 u, melted the middle of the stack at 5000 K, held it at 3200 K for 4.5 ps, cooled it to 1400 K in 9 ps and then to 100 K, and relaxed it. r²SCAN at 500 eV (PAW, Γ point, dipole correction) then relaxed it for up to 12 steps, towards 0.12 eV/Å. Atoms tagged 0 stayed where the potentials put them, and those tagged 2 moved as one body. The undoped stacks' and crystalline oxides' values were calculated beforehand in the DFT code, with the same PAW files. A threshold shift is the vacuum step of a blank, which is the same stack with a layer of HfO₂, less this stack's.", "check_against_measurements": "This method missed its check: for six elements, differences between mean shifts were 0.32 V off, where 0.25 was allowed and predicting no change gives 0.44. That supports a large change's direction, and not its size. The other quantities are unchecked. No measured shift was compared for Ce. No measured shift was compared for In.", "limits": "There is no silicon channel, gate metal or fixed charge, and the layer was put at the interface by hand. The potentials have no explicit long-range electrostatics. PET-MAD's energies favour large dipoles more than r²SCAN's do, so it probably exaggerates differences between layers. The slab's free faces can set its gap. The melt's height is fixed by an assumed volume for each oxide, which the added thickness mostly repeats.", "note": "This is one small glass. Its step scatters from glass to glass by 0.6 to 1.2 V, depending on the layer, so only the mean of many is a prediction. A state's shares are as the DFT code divides it among the atoms, and another division would give other shares.", "zero_of_the_shifts": "The blank only adds HfO₂ to HfO₂, which should shift nothing, yet its vacuum step lies 0.26 ± 0.05 V from that of the stack with no layer, for an unknown cause. So the zero of these shifts is unsure by about that much, and those from the blank were mostly more negative than the measured ones.", "threshold_shift_of_all_cells_V": {"mean": -0.339, "standard_error": 0.061, "cells": 121, "mean_from_the_stack_with_no_layer": -0.083}, "r2SCAN": {"vacuum_step_hafnia_less_silica_eV": -1.986, "slab_gap_eV": 1.324, "highest_filled_state_shares": {"Si": 0.0, "O": 0.94, "Hf": 0.06, "Ce": 0.0, "In": 0.0}, "lowest_empty_state_shares": {"Si": 0.0, "O": 0.04, "Hf": 0.0, "Ce": 0.96, "In": 0.0}, "threshold_shift_V": 0.478, "largest_force_left_eV_per_angstrom": 0.069, "dopants": {"Ce": {"effective_coordination_number": 5.72, "oxygen_bond_angstrom": 2.294, "share_of_its_oxygens_on_Si": 0.52, "share_of_its_oxygens_on_Hf": 0.48}, "In": {"effective_coordination_number": 4.47, "oxygen_bond_angstrom": 2.107, "share_of_its_oxygens_on_Si": 0.22, "share_of_its_oxygens_on_Hf": 0.72}}, "Si_O_Si_bridges": 41, "oxygens_on_one_Si": 14, "O_O_bonds": 0}, "structure_from_the_learned_potentials": {"cell_angstrom": [10.5, 10.5, 29.0], "elements": "Si O O O O O O Si O Si O O Si O Si Si O O O O O O O Si O Si Si Si O Si O O Si O Si O O O Si Si O O O O O O Si Si O O O O O O Si Si O O O O O Si Si O O O O Si O Si O Si O Hf Hf O Hf Hf Hf O O Hf Hf O O Hf Hf O Hf O O O O O O O Hf O Hf Hf O O O Hf O O O O O O Hf O O Hf O O O Hf O O O Hf O O O Hf O Hf O O O O O O O Hf Hf O Hf Hf O O O O Ce O In In Ce O O O O O Ce O O O O O Ce O O O In In", "tags": "0001010101010001011001101010100111000001011010011110001100101100101111101222212122212212112121222111122122112211111112222221122111212121122121111111111111111111111111", "positions_angstrom": [[4.192, 7.309, 6.184], [10.113, 2.678, 6.86], [5.676, 0.878, 5.062], [4.982, 6.778, 12.19], [7.445, 2.252, 6.568], [2.543, 7.686, 10.435], [2.158, 2.069, 6.339], [5.77, 9.822, 11.005], [2.629, 6.923, 5.957], [0.155, 2.836, 11.82], [1.363, 6.406, 8.285], [3.012, 5.182, 11.626], [7.486, 5.762, 8.519], [6.693, 7.176, 8.406], [5.198, 10.013, 5.881], [8.26, 0.316, 9.679], [8.448, 8.192, 6.318], [7.634, 5.072, 9.973], [8.113, 5.872, 12.361], [10.499, 6.681, 5.917], [5.989, 3.708, 5.194], [3.499, 2.422, 10.62], [4.881, 7.951, 14.447], [3.377, 1.341, 7.134], [1.04, 9.64, 12.14], [1.363, 6.176, 6.657], [6.691, 2.931, 17.21], [5.959, 2.256, 5.944], [4.236, 10.437, 11.371], [1.162, 3.162, 7.02], [6.44, 9.789, 6.903], [9.494, 3.672, 11.07], [1.173, 7.087, 9.766], [9.361, 10.499, 10.803], [8.837, 1.728, 7.165], [5.156, 6.067, 5.825], [8.263, 9.516, 8.721], [6.666, 4.734, 7.565], [5.213, 7.354, 9.022], [1.486, 5.455, 12.053], [4.788, 8.552, 5.278], [5.428, 1.824, 12.415], [4.736, 5.978, 9.704], [4.737, 2.256, 7.045], [6.749, 0.404, 10.296], [1.644, 3.34, 8.576], [6.424, 5.077, 5.97], [3.947, 1.495, 11.879], [7.044, 1.498, 16.528], [1.217, 7.857, 18.39], [0.964, 4.039, 12.624], [8.926, 6.031, 7.835], [8.643, 1.626, 8.773], [3.774, 10.405, 6.55], [5.915, 3.336, 12.74], [8.174, 4.541, 11.437], [4.245, 7.67, 7.782], [7.83, 5.786, 5.47], [5.298, 8.621, 10.019], [1.404, 4.589, 6.334], [0.661, 5.866, 10.723], [10.19, 9.187, 11.301], [8.938, 6.659, 6.325], [8.978, 0.225, 6.553], [10.339, 1.71, 12.909], [2.813, 1.052, 8.632], [0.088, 8.298, 9.971], [2.222, 2.226, 9.626], [0.999, 2.037, 10.657], [4.522, 5.553, 11.25], [7.488, 3.417, 12.437], [8.029, 9.513, 7.11], [4.168, 1.004, 16.126], [9.568, 1.565, 23.511], [4.32, 9.398, 22.41], [0.821, 7.959, 23.934], [6.069, 1.563, 23.512], [7.524, 10.44, 17.705], [9.568, 6.814, 23.51], [3.916, 1.592, 19.403], [2.57, 8.281, 22.118], [7.818, 9.401, 22.413], [2.57, 6.811, 23.507], [4.808, 3.754, 20.363], [0.816, 5.518, 23.877], [0.819, 4.147, 22.408], [9.882, 7.709, 19.73], [7.814, 5.521, 23.884], [3.678, 10.312, 18.349], [0.769, 7.456, 15.953], [7.82, 2.713, 23.937], [3.886, 8.665, 17.069], [6.069, 3.033, 22.122], [2.842, 5.718, 18.491], [7.82, 7.962, 23.938], [4.318, 7.959, 23.936], [7.818, 4.151, 22.411], [3.09, 5.194, 15.772], [8.951, 4.227, 18.623], [5.745, 1.686, 20.08], [9.121, 8.731, 17.815], [2.569, 3.031, 22.116], [4.317, 2.71, 23.936], [1.207, 0.568, 13.779], [7.814, 0.272, 23.886], [9.557, 0.312, 21.926], [0.115, 4.14, 17.22], [6.371, 6.433, 18.03], [0.822, 2.709, 23.935], [2.565, 0.307, 21.925], [0.727, 2.173, 17.191], [0.838, 6.828, 20.646], [3.466, 9.191, 19.919], [0.477, 9.24, 17.062], [9.245, 6.212, 18.325], [1.299, 1.947, 15.326], [9.691, 0.669, 17.702], [0.82, 9.397, 22.409], [9.568, 8.286, 22.122], [6.064, 0.31, 21.926], [0.816, 0.268, 23.878], [4.319, 4.148, 22.409], [2.566, 5.557, 21.924], [7.78, 4.701, 20.232], [5.383, 4.255, 11.521], [6.069, 6.811, 23.51], [6.063, 5.56, 21.924], [6.495, 6.414, 20.038], [10.231, 2.688, 19.316], [0.28, 9.572, 20.168], [4.32, 0.268, 23.881], [7.87, 7.83, 20.271], [6.07, 8.284, 22.122], [7.93, 0.339, 19.8], [9.557, 5.561, 21.925], [7.908, 7.195, 16.83], [9.792, 0.782, 19.833], [9.569, 3.035, 22.122], [2.569, 1.562, 23.509], [2.667, 7.272, 19.912], [4.319, 5.517, 23.88], [9.325, 8.385, 12.42], [7.875, 4.018, 16.983], [6.546, 6.273, 15.459], [7.016, 7.366, 13.407], [0.252, 9.829, 15.09], [4.503, 9.719, 15.32], [3.726, 3.818, 18.724], [3.216, 8.316, 12.382], [6.819, 8.91, 16.644], [2.513, 2.923, 17.412], [1.729, 0.245, 17.722], [6.363, 9.214, 12.363], [8.66, 7.47, 14.981], [4.7, 6.595, 16.348], [6.958, 2.628, 18.828], [2.817, 9.622, 13.992], [5.26, 3.706, 14.162], [1.512, 6.728, 13.089], [4.581, 6.807, 20.222], [3.575, 2.941, 15.347], [5.2, 3.582, 17.059], [5.739, 0.104, 18.669], [2.908, 1.643, 13.111], [10.496, 7.883, 14.072], [1.358, 5.803, 16.991]]}, "structure_after_r2SCAN": {"cell_angstrom": [10.5, 10.5, 29.0], "elements": "Si O O O O O O Si O Si O O Si O Si Si O O O O O O O Si O Si Si Si O Si O O Si O Si O O O Si Si O O O O O O Si Si O O O O O O Si Si O O O O O Si Si O O O O Si O Si O Si O Hf Hf O Hf Hf Hf O O Hf Hf O O Hf Hf O Hf O O O O O O O Hf O Hf Hf O O O Hf O O O O O O Hf O O Hf O O O Hf O O O Hf O O O Hf O Hf O O O O O O O Hf Hf O Hf Hf O O O O Ce O In In Ce O O O O O Ce O O O O O Ce O O O In In", "tags": "0001010101010001011001101010100111000001011010011110001100101100101111101222212122212212112121222111122122112211111112222221122111212121122121111111111111111111111111", "positions_angstrom": [[4.192, 7.309, 6.184], [10.113, 2.678, 6.86], [5.676, 0.878, 5.062], [5.141, 6.709, 12.138], [7.445, 2.252, 6.568], [2.596, 7.692, 10.428], [2.158, 2.069, 6.339], [5.738, 9.85, 11.004], [2.629, 6.923, 5.957], [0.225, 2.85, 11.795], [1.363, 6.406, 8.285], [3.103, 5.176, 11.64], [7.486, 5.762, 8.519], [6.693, 7.176, 8.406], [5.198, 10.013, 5.881], [8.275, 0.316, 9.672], [8.448, 8.192, 6.318], [7.661, 5.068, 9.963], [8.206, 5.788, 12.353], [10.499, 6.681, 5.917], [5.989, 3.708, 5.194], [3.569, 2.493, 10.55], [4.779, 7.832, 14.364], [3.377, 1.341, 7.134], [1.009, 9.574, 12.178], [1.363, 6.176, 6.657], [6.828, 3.047, 16.941], [5.959, 2.256, 5.944], [4.197, 10.484, 11.252], [1.162, 3.162, 7.02], [6.44, 9.789, 6.903], [9.596, 3.67, 10.985], [1.225, 7.102, 9.753], [9.402, 10.516, 10.777], [8.837, 1.728, 7.165], [5.156, 6.067, 5.825], [8.263, 9.516, 8.721], [6.666, 4.734, 7.565], [5.213, 7.354, 9.022], [1.569, 5.464, 12.029], [4.788, 8.552, 5.278], [5.468, 1.79, 12.372], [4.754, 5.955, 9.673], [4.737, 2.256, 7.045], [6.777, 0.382, 10.323], [1.644, 3.34, 8.576], [6.424, 5.077, 5.97], [3.984, 1.533, 11.792], [7.169, 1.616, 16.25], [1.288, 7.866, 18.201], [1.023, 4.058, 12.597], [8.926, 6.031, 7.835], [8.643, 1.626, 8.773], [3.774, 10.405, 6.55], [6.025, 3.281, 12.662], [8.263, 4.496, 11.375], [4.245, 7.67, 7.782], [7.83, 5.786, 5.47], [5.317, 8.599, 10.052], [1.404, 4.589, 6.334], [0.733, 5.876, 10.711], [10.188, 9.178, 11.257], [8.938, 6.659, 6.325], [8.978, 0.225, 6.553], [10.387, 1.734, 12.887], [2.813, 1.052, 8.632], [0.131, 8.308, 9.938], [2.262, 2.244, 9.604], [1.089, 2.008, 10.679], [4.61, 5.5, 11.213], [7.587, 3.328, 12.326], [8.029, 9.513, 7.11], [4.286, 0.979, 16.05], [9.728, 1.626, 23.299], [4.48, 9.459, 22.198], [0.981, 8.02, 23.722], [6.229, 1.624, 23.3], [7.659, 10.559, 17.428], [9.728, 6.875, 23.298], [4.146, 1.652, 19.27], [2.73, 8.342, 21.906], [7.978, 9.462, 22.201], [2.729, 6.872, 23.295], [5.025, 3.879, 20.144], [0.976, 5.579, 23.665], [0.979, 4.208, 22.196], [10.009, 7.741, 19.55], [7.974, 5.582, 23.671], [3.826, 10.437, 18.14], [1.018, 7.587, 15.762], [7.98, 2.774, 23.725], [4.034, 8.701, 16.961], [6.229, 3.094, 21.91], [3.032, 5.836, 18.22], [7.98, 8.023, 23.726], [4.478, 8.02, 23.724], [7.978, 4.212, 22.199], [3.161, 5.14, 15.58], [9.042, 4.284, 18.395], [5.997, 1.74, 19.86], [9.186, 8.811, 17.618], [2.729, 3.092, 21.904], [4.477, 2.771, 23.724], [1.292, 0.595, 13.694], [7.974, 0.332, 23.674], [9.717, 0.372, 21.714], [0.239, 4.204, 17.041], [6.448, 6.553, 17.842], [0.981, 2.77, 23.723], [2.724, 0.368, 21.713], [0.854, 2.235, 17.061], [1.002, 6.93, 20.48], [3.589, 9.284, 19.7], [0.587, 9.308, 16.935], [9.34, 6.278, 18.108], [1.454, 1.994, 15.212], [9.798, 0.751, 17.53], [0.98, 9.458, 22.197], [9.728, 8.346, 21.91], [6.224, 0.371, 21.714], [0.976, 0.329, 23.666], [4.479, 4.209, 22.197], [2.726, 5.618, 21.712], [7.927, 4.775, 20.023], [5.459, 4.188, 11.452], [6.229, 6.872, 23.298], [6.223, 5.621, 21.712], [6.612, 6.478, 19.845], [10.343, 2.772, 19.133], [0.357, 9.632, 19.907], [4.479, 0.329, 23.669], [7.996, 7.889, 20.089], [6.23, 8.345, 21.91], [8.016, 0.505, 19.624], [9.717, 5.622, 21.713], [8.002, 7.278, 16.66], [9.892, 0.868, 19.648], [9.729, 3.096, 21.91], [2.729, 1.622, 23.297], [2.819, 7.379, 19.697], [4.479, 5.578, 23.668], [9.268, 8.36, 12.324], [7.98, 4.167, 16.719], [6.638, 6.386, 15.298], [7.11, 7.33, 13.315], [0.29, 9.9, 14.99], [4.74, 9.702, 15.197], [3.882, 3.911, 18.555], [3.368, 8.284, 12.374], [6.947, 9.072, 16.286], [2.647, 2.948, 17.31], [1.841, 0.307, 17.568], [6.165, 9.258, 12.438], [8.84, 7.385, 14.866], [4.726, 6.586, 16.224], [7.157, 2.727, 18.548], [2.984, 9.717, 13.888], [5.419, 3.7, 14.088], [1.613, 6.742, 13.047], [4.709, 6.893, 20.049], [3.679, 2.935, 15.215], [5.315, 3.667, 16.874], [5.914, 0.175, 18.42], [2.955, 1.722, 13.021], [10.596, 7.96, 13.932], [1.446, 5.875, 16.785]]}, "run_times": ["melt and quench of 2 cells with the learned potential PET-MAD, 64 runs (166 atoms): 2,064 to 6,425 s each on 4 vCPUs (AMD EPYC, Intel Xeon).", "r²SCAN relaxation, 127 runs (166 atoms): 439 to 4,465 s each on 16 vCPUs (AMD EPYC, Intel Xeon).", "HSE06 single point, 4 runs (166 atoms): 802 to 1,595 s each on 16 vCPUs (AMD EPYC, Intel Xeon).", "r²SCAN relaxation, with no result as it passed its time limit: 21,604 s on 16 vCPUs (AMD EPYC)."]}